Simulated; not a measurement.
{"material": "amorphous Y₀.₆P₀.₄O₁.₉ on GaN", "family": "amorphous insulators on GaN and silicon carbide", "design": {"channel": "GaN", "host": "Y", "guest": "P", "share": 0.4, "nitrogen": 0}, "what": "one periodic stack of amorphous Y₀.₆P₀.₄O₁.₉ and GaN(0001), with two interfaces", "formula": "Ga120Y23H18N120O81P15", "method": "Quenched from the melt with the learned potential PET-MAD, and partly relaxed in r²SCAN with the channel's inner planes held. The barriers use this stack's line-up, HSE06 edges for the channel, and dielectric-dependent PBE0 edges for the vibrating glass. The channel is two mirrored halves, whose backs are capped with hydrogen and face each other across a gap.", "check_against_measurements": {"summary": "Barriers for holes were compared with 18 photoemission values from three groups, mostly of simple oxides on GaN. A change of insulator within one group's values was 0.63 eV off, against 1.03 eV for predicting no change, but among the metal oxides alone it was hardly better than predicting no change. Barriers for electrons failed the same check (1.6 eV off, no better than no change), and oxynitrides, the interface's own dipole and the other properties are unchecked.", "properties": {"barrier for holes": {"bar": "missed, with an error in a change of 0.63 eV, where 0.5 was allowed and predicting no change gives 1.03", "least_change_taken_as_resolved": "0.65 eV"}}, "failed": {"barrier for electrons": "an error in a change of 1.63 eV, against a bar of 0.50 and 1.60 for predicting no change"}}, "known_limit": "Against 12 measured cases on GaN and SiC, ten of this method's conduction edges were within about 0.8 eV, as often high as low. MgO's was about 3 eV too low, and that of an oxide of Al and Ti 1.5 eV too high. So a change in the barrier for electrons between insulators was no better than predicting none.", "caveats": ["By our own rule, a cell is partly crystallised if its cations' strongest Bragg peak is over half a perfect crystal's. Glassy ones have 0.15 to 0.4 of it, and some lie between.", "The hybrid's gaps of these glasses can miss those of real films by about 2 eV either way. Silica's is 9.9 eV against a measured 8.9 (Afanas'ev and Stesmans, 2000), and MgO's barriers on GaN are 2.3 eV for holes and 0.1 for electrons, against a measured 1.2 and 2.8 (Supardan and colleagues, 2019)."], "quench_ps": 13.8, "partly_crystallised": false, "strongest_bragg_peak_of_the_cations": 0.191, "barriers_ev": {"electrons": 3.172, "holes": 1.13}, "r2scan_gap_at_one_k_point_ev": 2.131, "largest_force_left_ev_angstrom": 0.26, "structure_from_learned_potential": {"lattice_angstrom": [[9.567, 5.524, 0.0], [-9.567, 5.524, 0.0], [0.0, 0.0, 47.917]], "sites_fractional": [["Ga", 0.0004, 0.5051, 0.5843], ["Ga", 0.1681, 0.8352, 0.5844], ["Ga", 0.0007, 0.0055, 0.5854], ["Ga", 0.1687, 0.3323, 0.5843], ["Ga", 0.3369, 0.6655, 0.5855], ["Ga", 0.342, 0.1761, 0.5875], ["Ga", 0.5024, 0.5016, 0.5792], ["Ga", 0.6653, 0.8297, 0.5839], ["Ga", 0.5028, 0.997, 0.5865], ["Ga", 0.6506, 0.322, 0.5891], ["Ga", 0.8394, 0.6662, 0.5855], ["Ga", 0.8332, 0.1732, 0.5855], ["N", 0.173, 0.6701, 0.5717], ["N", 0.3356, 0.0024, 0.5738], ["N", 0.1701, 0.1668, 0.5715], ["N", 0.3315, 0.4996, 0.5708], ["N", 0.5006, 0.8306, 0.5716], ["N", 0.5013, 0.3375, 0.5693], ["N", 0.6757, 0.6709, 0.5712], ["N", 0.8299, 0.0021, 0.5731], ["N", 0.6647, 0.1667, 0.5727], ["N", 0.8275, 0.4946, 0.5727], ["N", 0.0015, 0.8382, 0.5724], ["N", 0.0018, 0.3367, 0.5729], ["Ga", 0.168, 0.6673, 0.5311], ["Ga", 0.334, 0.0012, 0.5322], ["Ga", 0.1681, 0.1665, 0.5313], ["Ga", 0.332, 0.4999, 0.5304], ["Ga", 0.4996, 0.8332, 0.5311], ["Ga", 0.5004, 0.3324, 0.5301], ["Ga", 0.6692, 0.668, 0.5304], ["Ga", 0.833, 0.0006, 0.5315], ["Ga", 0.666, 0.1675, 0.5319], ["Ga", 0.831, 0.4983, 0.532], ["Ga", 0.0001, 0.8342, 0.5314], ["Ga", 0.0002, 0.3338, 0.5314], ["N", 0.0, 0.5, 0.518], ["N", 0.1667, 0.8333, 0.518], ["N", 0.0, 0.0, 0.518], ["N", 0.1667, 0.3333, 0.518], ["N", 0.3333, 0.6667, 0.518], ["N", 0.3333, 0.1667, 0.518], ["N", 0.5, 0.5, 0.518], ["N", 0.6667, 0.8333, 0.518], ["N", 0.5, 0.0, 0.518], ["N", 0.6667, 0.3333, 0.518], ["N", 0.8333, 0.6667, 0.518], ["N", 0.8333, 0.1667, 0.518], ["Ga", 0.0, 0.5, 0.4771], ["Ga", 0.1667, 0.8333, 0.4771], ["Ga", 0.0, 0.0, 0.4771], ["Ga", 0.1667, 0.3333, 0.4771], ["Ga", 0.3333, 0.6667, 0.4771], ["Ga", 0.3333, 0.1667, 0.4771], ["Ga", 0.5, 0.5, 0.4771], ["Ga", 0.6667, 0.8333, 0.4771], ["Ga", 0.5, 0.0, 0.4771], ["Ga", 0.6667, 0.3333, 0.4771], ["Ga", 0.8333, 0.6667, 0.4771], ["Ga", 0.8333, 0.1667, 0.4771], ["N", 0.1667, 0.6667, 0.4638], ["N", 0.3333, 1.0, 0.4638], ["N", 0.1667, 0.1667, 0.4638], ["N", 0.3333, 0.5, 0.4638], ["N", 0.5, 0.8333, 0.4638], ["N", 0.5, 0.3333, 0.4638], ["N", 0.6667, 0.6667, 0.4638], ["N", 0.8333, 1.0, 0.4638], ["N", 0.6667, 0.1667, 0.4638], ["N", 0.8333, 0.5, 0.4638], ["N", 0.0, 0.8333, 0.4638], ["N", 1.0, 0.3333, 0.4638], ["Ga", 0.1667, 0.6667, 0.4229], ["Ga", 0.3333, 1.0, 0.4229], ["Ga", 0.1667, 0.1667, 0.4229], ["Ga", 0.3333, 0.5, 0.4229], ["Ga", 0.5, 0.8333, 0.4229], ["Ga", 0.5, 0.3333, 0.4229], ["Ga", 0.6667, 0.6667, 0.4229], ["Ga", 0.8333, 1.0, 0.4229], ["Ga", 0.6667, 0.1667, 0.4229], ["Ga", 0.8333, 0.5, 0.4229], ["Ga", 0.0, 0.8333, 0.4229], ["Ga", 1.0, 0.3333, 0.4229], ["N", 0.0, 0.5, 0.4096], ["N", 0.1667, 0.8333, 0.4096], ["N", 0.0, 0.0, 0.4096], ["N", 0.1667, 0.3333, 0.4096], ["N", 0.3333, 0.6667, 0.4096], ["N", 0.3333, 0.1667, 0.4096], ["N", 0.5, 0.5, 0.4096], ["N", 0.6667, 0.8333, 0.4096], ["N", 0.5, 0.0, 0.4096], ["N", 0.6667, 0.3333, 0.4096], ["N", 0.8333, 0.6667, 0.4096], ["N", 0.8333, 0.1667, 0.4096], ["Ga", 0.0, 0.5, 0.3687], ["Ga", 0.1667, 0.8333, 0.3687], ["Ga", 0.0, 0.0, 0.3687], ["Ga", 0.1667, 0.3333, 0.3687], ["Ga", 0.3333, 0.6667, 0.3687], ["Ga", 0.3333, 0.1667, 0.3687], ["Ga", 0.5, 0.5, 0.3687], ["Ga", 0.6667, 0.8333, 0.3687], ["Ga", 0.5, 0.0, 0.3687], ["Ga", 0.6667, 0.3333, 0.3687], ["Ga", 0.8333, 0.6667, 0.3687], ["Ga", 0.8333, 0.1667, 0.3687], ["N", 0.1667, 0.6667, 0.3554], ["N", 0.3333, 1.0, 0.3554], ["N", 0.1667, 0.1667, 0.3554], ["N", 0.3333, 0.5, 0.3554], ["N", 0.5, 0.8333, 0.3554], ["N", 0.5, 0.3333, 0.3554], ["N", 0.6667, 0.6667, 0.3554], ["N", 0.8333, 1.0, 0.3554], ["N", 0.6667, 0.1667, 0.3554], ["N", 0.8333, 0.5, 0.3554], ["N", 0.0, 0.8333, 0.3554], ["N", 1.0, 0.3333, 0.3554], ["H", 0.3333, 1.0, 0.3341], ["H", 0.1667, 0.1667, 0.3341], ["H", 0.3333, 0.5, 0.3341], ["H", 0.5, 0.8333, 0.3341], ["H", 0.6667, 0.6667, 0.3341], ["H", 0.6667, 0.1667, 0.3341], ["H", 0.8333, 0.5, 0.3341], ["H", 0.0, 0.8333, 0.3341], ["H", 1.0, 0.3333, 0.3341], ["Ga", 0.9994, 0.4959, 0.9975], ["Ga", 0.1635, 0.8286, 0.0036], ["Ga", 0.9948, 0.9934, 0.0031], ["Ga", 0.1673, 0.3361, 0.9998], ["Ga", 0.3332, 0.6649, 0.9984], ["Ga", 0.328, 0.16, 0.0003], ["Ga", 0.4988, 0.4966, 0.0011], ["Ga", 0.6654, 0.8362, 0.9998], ["Ga", 0.4977, 0.9976, 0.9973], ["Ga", 0.6619, 0.3267, 0.9999], ["Ga", 0.8295, 0.6618, 0.0013], ["Ga", 0.8313, 0.1658, 0.9971], ["N", 0.1647, 0.6616, 0.0128], ["N", 0.3316, 0.9961, 0.0134], ["N", 0.1624, 0.1635, 0.0129], ["N", 0.3339, 0.4999, 0.0137], ["N", 0.4963, 0.8326, 0.0129], ["N", 0.4952, 0.3276, 0.0136], ["N", 0.6661, 0.667, 0.0132], ["N", 0.8326, 0.001, 0.0132], ["N", 0.6634, 0.1612, 0.0127], ["N", 0.8316, 0.496, 0.0123], ["N", 0.9958, 0.8281, 0.015], ["N", 0.9976, 0.3306, 0.0127], ["Ga", 0.1665, 0.6645, 0.0539], ["Ga", 0.3348, 0.0003, 0.0542], ["Ga", 0.1668, 0.1672, 0.0542], ["Ga", 0.3334, 0.5004, 0.0541], ["Ga", 0.499, 0.8335, 0.0535], ["Ga", 0.4998, 0.3327, 0.0542], ["Ga", 0.6666, 0.6672, 0.0542], ["Ga", 0.8325, 0.0009, 0.0541], ["Ga", 0.6663, 0.1653, 0.0534], ["Ga", 0.8337, 0.499, 0.0537], ["Ga", 0.9992, 0.8325, 0.0554], ["Ga", 0.9991, 0.3326, 0.0534], ["N", 0.0, 0.5, 0.0676], ["N", 0.1667, 0.8333, 0.0676], ["N", 0.0, 0.0, 0.0676], ["N", 0.1667, 0.3333, 0.0676], ["N", 0.3333, 0.6667, 0.0676], ["N", 0.3333, 0.1667, 0.0676], ["N", 0.5, 0.5, 0.0676], ["N", 0.6667, 0.8333, 0.0676], ["N", 0.5, 0.0, 0.0676], ["N", 0.6667, 0.3333, 0.0676], ["N", 0.8333, 0.6667, 0.0676], ["N", 0.8333, 0.1667, 0.0676], ["Ga", 0.0, 0.5, 0.1084], ["Ga", 0.1667, 0.8333, 0.1084], ["Ga", 0.0, 0.0, 0.1084], ["Ga", 0.1667, 0.3333, 0.1084], ["Ga", 0.3333, 0.6667, 0.1084], ["Ga", 0.3333, 0.1667, 0.1084], ["Ga", 0.5, 0.5, 0.1084], ["Ga", 0.6667, 0.8333, 0.1084], ["Ga", 0.5, 0.0, 0.1084], ["Ga", 0.6667, 0.3333, 0.1084], ["Ga", 0.8333, 0.6667, 0.1084], ["Ga", 0.8333, 0.1667, 0.1084], ["N", 0.1667, 0.6667, 0.1218], ["N", 0.3333, 1.0, 0.1218], ["N", 0.1667, 0.1667, 0.1218], ["N", 0.3333, 0.5, 0.1218], ["N", 0.5, 0.8333, 0.1218], ["N", 0.5, 0.3333, 0.1218], ["N", 0.6667, 0.6667, 0.1218], ["N", 0.8333, 1.0, 0.1218], ["N", 0.6667, 0.1667, 0.1218], ["N", 0.8333, 0.5, 0.1218], ["N", 0.0, 0.8333, 0.1218], ["N", 1.0, 0.3333, 0.1218], ["Ga", 0.1667, 0.6667, 0.1626], ["Ga", 0.3333, 1.0, 0.1626], ["Ga", 0.1667, 0.1667, 0.1626], ["Ga", 0.3333, 0.5, 0.1626], ["Ga", 0.5, 0.8333, 0.1626], ["Ga", 0.5, 0.3333, 0.1626], ["Ga", 0.6667, 0.6667, 0.1626], ["Ga", 0.8333, 1.0, 0.1626], ["Ga", 0.6667, 0.1667, 0.1626], ["Ga", 0.8333, 0.5, 0.1626], ["Ga", 0.0, 0.8333, 0.1626], ["Ga", 1.0, 0.3333, 0.1626], ["N", 0.0, 0.5, 0.176], ["N", 0.1667, 0.8333, 0.176], ["N", 0.0, 0.0, 0.176], ["N", 0.1667, 0.3333, 0.176], ["N", 0.3333, 0.6667, 0.176], ["N", 0.3333, 0.1667, 0.176], ["N", 0.5, 0.5, 0.176], ["N", 0.6667, 0.8333, 0.176], ["N", 0.5, 0.0, 0.176], ["N", 0.6667, 0.3333, 0.176], ["N", 0.8333, 0.6667, 0.176], ["N", 0.8333, 0.1667, 0.176], ["Ga", 0.0, 0.5, 0.2168], ["Ga", 0.1667, 0.8333, 0.2168], ["Ga", 0.0, 0.0, 0.2168], ["Ga", 0.1667, 0.3333, 0.2168], ["Ga", 0.3333, 0.6667, 0.2168], ["Ga", 0.3333, 0.1667, 0.2168], ["Ga", 0.5, 0.5, 0.2168], ["Ga", 0.6667, 0.8333, 0.2168], ["Ga", 0.5, 0.0, 0.2168], ["Ga", 0.6667, 0.3333, 0.2168], ["Ga", 0.8333, 0.6667, 0.2168], ["Ga", 0.8333, 0.1667, 0.2168], ["N", 0.1667, 0.6667, 0.2302], ["N", 0.3333, 1.0, 0.2302], ["N", 0.1667, 0.1667, 0.2302], ["N", 0.3333, 0.5, 0.2302], ["N", 0.5, 0.8333, 0.2302], ["N", 0.5, 0.3333, 0.2302], ["N", 0.6667, 0.6667, 0.2302], ["N", 0.8333, 1.0, 0.2302], ["N", 0.6667, 0.1667, 0.2302], ["N", 0.8333, 0.5, 0.2302], ["N", 0.0, 0.8333, 0.2302], ["N", 1.0, 0.3333, 0.2302], ["H", 0.3333, 1.0, 0.2515], ["H", 0.1667, 0.1667, 0.2515], ["H", 0.3333, 0.5, 0.2515], ["H", 0.5, 0.8333, 0.2515], ["H", 0.6667, 0.6667, 0.2515], ["H", 0.6667, 0.1667, 0.2515], ["H", 0.8333, 0.5, 0.2515], ["H", 0.0, 0.8333, 0.2515], ["H", 1.0, 0.3333, 0.2515], ["O", 0.1054, 0.2933, 0.9068], ["O", 0.1316, 0.8287, 0.9639], ["O", 0.6024, 0.632, 0.7745], ["Y", 0.6866, 0.9823, 0.6521], ["P", 0.1401, 0.46, 0.7548], ["Y", 0.9452, 0.2869, 0.8747], ["O", 0.2326, 0.8699, 0.8725], ["O", 0.2195, 0.1096, 0.6262], ["Y", 0.8202, 0.6612, 0.7721], ["O", 0.0356, 0.5634, 0.6209], ["O", 0.7829, 0.6007, 0.8787], ["O", 0.6613, 0.1655, 0.7869], ["P", 0.6575, 0.4219, 0.7172], ["P", 0.1646, 0.1234, 0.7669], ["O", 0.6255, 0.8091, 0.9055], ["O", 0.5685, 0.6449, 0.8272], ["O", 0.0209, 0.6715, 0.6665], ["Y", 0.0089, 0.1738, 0.7091], ["O", 0.0813, 0.5464, 0.7426], ["O", 0.5185, 0.4973, 0.9626], ["O", 0.8892, 0.2872, 0.8318], ["O", 0.7782, 0.1751, 0.9039], ["O", 0.5036, 0.9704, 0.624], ["O", 0.7194, 0.4535, 0.6872], ["Y", 0.7583, 0.3505, 0.8135], ["O", 0.1109, 0.1761, 0.6673], ["O", 0.2891, 0.5735, 0.7661], ["P", 0.6638, 0.4476, 0.8774], ["P", 0.7937, 0.29, 0.6456], ["P", 0.0653, 0.8883, 0.7327], ["O", 0.5199, 0.518, 0.618], ["O", 0.1686, 0.3062, 0.6225], ["O", 0.3069, 0.9181, 0.6833], ["Y", 0.3074, 0.9708, 0.9332], ["O", 0.1821, 0.3436, 0.9616], ["O", 0.5235, 0.446, 0.872], ["Y", 0.0159, 0.676, 0.8838], ["Y", 0.4018, 0.4636, 0.7527], ["P", 0.5582, 0.5498, 0.8036], ["O", 0.519, 0.6028, 0.6636], ["O", 0.4781, 0.9939, 0.9585], ["O", 0.6882, 0.3611, 0.8559], ["Y", 0.1238, 0.1641, 0.9383], ["O", 0.5116, 0.9033, 0.781], ["P", 0.1185, 0.1616, 0.6364], ["O", 0.5298, 0.9146, 0.6858], ["O", 0.767, 0.0172, 0.8007], ["O", 0.4136, 0.2097, 0.6732], ["O", 0.31, 0.143, 0.9615], ["O", 0.9913, 0.9536, 0.9619], ["O", 0.9757, 0.0498, 0.6228], ["O", 0.9853, 0.4759, 0.8996], ["O", 0.9215, 0.3833, 0.6619], ["Y", 0.3628, 0.0329, 0.6436], ["O", 0.184, 0.3881, 0.7318], ["O", 0.9043, 0.3002, 0.7145], ["O", 0.8129, 0.0473, 0.6879], ["Y", 0.4871, 0.3243, 0.9386], ["O", 0.7199, 0.0374, 0.7508], ["O", 0.3892, 0.7593, 0.8658], ["O", 0.1163, 0.0028, 0.7102], ["O", 0.1, 0.2451, 0.8503], ["Y", 0.5306, 0.6736, 0.8714], ["Y", 0.9893, 0.1916, 0.8091], ["O", 0.6705, 0.1827, 0.6637], ["P", 0.0209, 0.6801, 0.6354], ["Y", 0.2749, 0.3149, 0.8782], ["Y", 0.5159, 0.6636, 0.9401], ["P", 0.3327, 0.8269, 0.8853], ["O", 0.1707, 0.1488, 0.7975], ["O", 0.82, 0.165, 0.959], ["O", 0.4123, 0.4272, 0.7979], ["O", 0.0184, 0.6306, 0.84], ["O", 0.1589, 0.977, 0.7601], ["Y", 0.9625, 0.5129, 0.7032], ["Y", 0.3035, 0.782, 0.761], ["O", 0.6379, 0.7833, 0.6242], ["O", 0.3776, 0.6399, 0.6234], ["O", 0.6614, 0.8493, 0.9622], ["O", 0.2944, 0.1807, 0.91], ["P", 0.9955, 0.8205, 0.9515], ["O", 0.8888, 0.6806, 0.6237], ["O", 0.5935, 0.2641, 0.7231], ["O", 0.668, 0.5015, 0.8052], ["O", 0.0555, 0.3597, 0.7777], ["O", 0.6534, 0.3808, 0.9068], ["O", 0.0363, 0.1156, 0.7536], ["O", 0.8186, 0.1907, 0.625], ["O", 0.3744, 0.5278, 0.9033], ["Y", 0.5599, 0.3939, 0.653], ["O", 0.7857, 0.5087, 0.7358], ["O", 0.5393, 0.455, 0.7197], ["O", 0.6488, 0.3167, 0.9618], ["O", 0.3235, 0.7282, 0.7131], ["O", 0.9117, 0.8228, 0.7389], ["P", 0.3932, 0.8729, 0.7014], ["O", 0.485, 0.2282, 0.6161], ["Y", 0.1717, 0.5049, 0.9303], ["Y", 0.6948, 0.1253, 0.7139], ["P", 0.6633, 0.0276, 0.7809], ["O", 0.3007, 0.2256, 0.7502], ["O", 0.435, 0.9782, 0.7269], ["P", 0.5076, 0.6375, 0.634], ["O", 0.4504, 0.9538, 0.9016], ["O", 0.336, 0.6534, 0.9601], ["O", 0.1159, 0.785, 0.7296], ["O", 0.0039, 0.4874, 0.9593], ["O", 0.0264, 0.836, 0.9203], ["O", 0.8644, 0.6893, 0.9612], ["O", 0.2356, 0.724, 0.9092], ["P", 0.0297, 0.6775, 0.8096], ["Y", 0.8189, 0.3429, 0.9341], ["O", 0.1762, 0.7377, 0.7976], ["Y", 0.6529, 0.9956, 0.93], ["Y", 0.3561, 0.1256, 0.7136], ["O", 0.1538, 0.8217, 0.6244], ["O", 0.7409, 0.3724, 0.6274], ["O", 0.9737, 0.7785, 0.8046], ["O", 0.9247, 0.5452, 0.7919]]}, "structure_after_r2scan": {"lattice_angstrom": [[9.567, 5.524, 0.0], [-9.567, 5.524, 0.0], [0.0, 0.0, 47.917]], "sites_fractional": [["Ga", 0.0005, 0.5033, 0.5849], ["Ga", 0.1668, 0.8329, 0.5848], ["Ga", 0.0028, 0.0048, 0.5851], ["Ga", 0.1689, 0.3318, 0.5839], ["Ga", 0.3378, 0.666, 0.5847], ["Ga", 0.3438, 0.1738, 0.5883], ["Ga", 0.5032, 0.5023, 0.5836], ["Ga", 0.6679, 0.8322, 0.5826], ["Ga", 0.5024, 0.9951, 0.5879], ["Ga", 0.6566, 0.3192, 0.5888], ["Ga", 0.8383, 0.6648, 0.5854], ["Ga", 0.8332, 0.1673, 0.5864], ["N", 0.1724, 0.669, 0.5718], ["N", 0.3352, 0.0003, 0.5741], ["N", 0.172, 0.1667, 0.5713], ["N", 0.3346, 0.4988, 0.5714], ["N", 0.5013, 0.832, 0.5711], ["N", 0.5035, 0.3402, 0.5712], ["N", 0.673, 0.667, 0.5718], ["N", 0.8339, 0.0021, 0.5724], ["N", 0.6658, 0.1624, 0.5729], ["N", 0.829, 0.4942, 0.5725], ["N", 0.0012, 0.8362, 0.5724], ["N", 0.0001, 0.3343, 0.5733], ["Ga", 0.1678, 0.6673, 0.5312], ["Ga", 0.3341, 0.0009, 0.5325], ["Ga", 0.1683, 0.1665, 0.5313], ["Ga", 0.3336, 0.4997, 0.5309], ["Ga", 0.4996, 0.8339, 0.531], ["Ga", 0.5005, 0.3338, 0.5312], ["Ga", 0.6678, 0.6661, 0.5309], ["Ga", 0.8338, 0.0011, 0.5313], ["Ga", 0.6661, 0.1665, 0.5321], ["Ga", 0.8314, 0.4983, 0.532], ["Ga", 0.0001, 0.8339, 0.5314], ["Ga", 0.9996, 0.3334, 0.5317], ["N", 0.0, 0.5, 0.518], ["N", 0.1667, 0.8333, 0.518], ["N", 0.0, 0.0, 0.518], ["N", 0.1667, 0.3333, 0.518], ["N", 0.3333, 0.6667, 0.518], ["N", 0.3333, 0.1667, 0.518], ["N", 0.5, 0.5, 0.518], ["N", 0.6667, 0.8333, 0.518], ["N", 0.5, 0.0, 0.518], ["N", 0.6667, 0.3333, 0.518], ["N", 0.8333, 0.6667, 0.518], ["N", 0.8333, 0.1667, 0.518], ["Ga", 0.0, 0.5, 0.4771], ["Ga", 0.1667, 0.8333, 0.4771], ["Ga", 0.0, 0.0, 0.4771], ["Ga", 0.1667, 0.3333, 0.4771], ["Ga", 0.3333, 0.6667, 0.4771], ["Ga", 0.3333, 0.1667, 0.4771], ["Ga", 0.5, 0.5, 0.4771], ["Ga", 0.6667, 0.8333, 0.4771], ["Ga", 0.5, 0.0, 0.4771], ["Ga", 0.6667, 0.3333, 0.4771], ["Ga", 0.8333, 0.6667, 0.4771], ["Ga", 0.8333, 0.1667, 0.4771], ["N", 0.1667, 0.6667, 0.4638], ["N", 0.3333, 1.0, 0.4638], ["N", 0.1667, 0.1667, 0.4638], ["N", 0.3333, 0.5, 0.4638], ["N", 0.5, 0.8333, 0.4638], ["N", 0.5, 0.3333, 0.4638], ["N", 0.6667, 0.6667, 0.4638], ["N", 0.8333, 1.0, 0.4638], ["N", 0.6667, 0.1667, 0.4638], ["N", 0.8333, 0.5, 0.4638], ["N", 0.0, 0.8333, 0.4638], ["N", 1.0, 0.3333, 0.4638], ["Ga", 0.1667, 0.6667, 0.4229], ["Ga", 0.3333, 1.0, 0.4229], ["Ga", 0.1667, 0.1667, 0.4229], ["Ga", 0.3333, 0.5, 0.4229], ["Ga", 0.5, 0.8333, 0.4229], ["Ga", 0.5, 0.3333, 0.4229], ["Ga", 0.6667, 0.6667, 0.4229], ["Ga", 0.8333, 1.0, 0.4229], ["Ga", 0.6667, 0.1667, 0.4229], ["Ga", 0.8333, 0.5, 0.4229], ["Ga", 0.0, 0.8333, 0.4229], ["Ga", 1.0, 0.3333, 0.4229], ["N", 0.0, 0.5, 0.4096], ["N", 0.1667, 0.8333, 0.4096], ["N", 0.0, 0.0, 0.4096], ["N", 0.1667, 0.3333, 0.4096], ["N", 0.3333, 0.6667, 0.4096], ["N", 0.3333, 0.1667, 0.4096], ["N", 0.5, 0.5, 0.4096], ["N", 0.6667, 0.8333, 0.4096], ["N", 0.5, 0.0, 0.4096], ["N", 0.6667, 0.3333, 0.4096], ["N", 0.8333, 0.6667, 0.4096], ["N", 0.8333, 0.1667, 0.4096], ["Ga", 0.0, 0.5, 0.3687], ["Ga", 0.1667, 0.8333, 0.3687], ["Ga", 0.0, 0.0, 0.3687], ["Ga", 0.1667, 0.3333, 0.3687], ["Ga", 0.3333, 0.6667, 0.3687], ["Ga", 0.3333, 0.1667, 0.3687], ["Ga", 0.5, 0.5, 0.3687], ["Ga", 0.6667, 0.8333, 0.3687], ["Ga", 0.5, 0.0, 0.3687], ["Ga", 0.6667, 0.3333, 0.3687], ["Ga", 0.8333, 0.6667, 0.3687], ["Ga", 0.8333, 0.1667, 0.3687], ["N", 0.1667, 0.6667, 0.3554], ["N", 0.3333, 1.0, 0.3554], ["N", 0.1667, 0.1667, 0.3554], ["N", 0.3333, 0.5, 0.3554], ["N", 0.5, 0.8333, 0.3554], ["N", 0.5, 0.3333, 0.3554], ["N", 0.6667, 0.6667, 0.3554], ["N", 0.8333, 1.0, 0.3554], ["N", 0.6667, 0.1667, 0.3554], ["N", 0.8333, 0.5, 0.3554], ["N", 0.0, 0.8333, 0.3554], ["N", 1.0, 0.3333, 0.3554], ["H", 0.3333, 1.0, 0.3341], ["H", 0.1667, 0.1667, 0.3341], ["H", 0.3333, 0.5, 0.3341], ["H", 0.5, 0.8333, 0.3341], ["H", 0.6667, 0.6667, 0.3341], ["H", 0.6667, 0.1667, 0.3341], ["H", 0.8333, 0.5, 0.3341], ["H", 0.0, 0.8333, 0.3341], ["H", 1.0, 0.3333, 0.3341], ["Ga", 0.0021, 0.499, 0.9985], ["Ga", 0.1651, 0.831, 0.0041], ["Ga", 0.9969, 0.9968, 0.0035], ["Ga", 0.1682, 0.3387, 0.9998], ["Ga", 0.3365, 0.6673, 0.9983], ["Ga", 0.3308, 0.1643, 0.9997], ["Ga", 0.4998, 0.4983, 0.0003], ["Ga", 0.6663, 0.8375, 0.9995], ["Ga", 0.4992, 0.9995, 0.998], ["Ga", 0.6625, 0.3283, 0.9999], ["Ga", 0.8314, 0.6646, 0.0014], ["Ga", 0.8323, 0.1674, 0.9983], ["N", 0.1683, 0.665, 0.0131], ["N", 0.3328, 0.9995, 0.0134], ["N", 0.1648, 0.1666, 0.0129], ["N", 0.3358, 0.5018, 0.0136], ["N", 0.4986, 0.8345, 0.0132], ["N", 0.4969, 0.3307, 0.0135], ["N", 0.667, 0.6681, 0.0129], ["N", 0.8333, 0.0015, 0.0135], ["N", 0.6643, 0.1635, 0.0132], ["N", 0.8328, 0.4984, 0.0125], ["N", 0.9971, 0.8304, 0.0153], ["N", 0.9992, 0.3328, 0.0132], ["Ga", 0.1672, 0.665, 0.054], ["Ga", 0.335, 0.001, 0.0542], ["Ga", 0.1673, 0.1678, 0.0541], ["Ga", 0.3338, 0.5006, 0.0539], ["Ga", 0.4992, 0.8337, 0.0536], ["Ga", 0.4998, 0.3331, 0.054], ["Ga", 0.6664, 0.6672, 0.0539], ["Ga", 0.8323, 0.0007, 0.0542], ["Ga", 0.6662, 0.1657, 0.0536], ["Ga", 0.8335, 0.4992, 0.0536], ["Ga", 0.9992, 0.8327, 0.0555], ["Ga", 0.9995, 0.3328, 0.0536], ["N", 0.0, 0.5, 0.0676], ["N", 0.1667, 0.8333, 0.0676], ["N", 0.0, 0.0, 0.0676], ["N", 0.1667, 0.3333, 0.0676], ["N", 0.3333, 0.6667, 0.0676], ["N", 0.3333, 0.1667, 0.0676], ["N", 0.5, 0.5, 0.0676], ["N", 0.6667, 0.8333, 0.0676], ["N", 0.5, 0.0, 0.0676], ["N", 0.6667, 0.3333, 0.0676], ["N", 0.8333, 0.6667, 0.0676], ["N", 0.8333, 0.1667, 0.0676], ["Ga", 0.0, 0.5, 0.1084], ["Ga", 0.1667, 0.8333, 0.1084], ["Ga", 0.0, 0.0, 0.1084], ["Ga", 0.1667, 0.3333, 0.1084], ["Ga", 0.3333, 0.6667, 0.1084], ["Ga", 0.3333, 0.1667, 0.1084], ["Ga", 0.5, 0.5, 0.1084], ["Ga", 0.6667, 0.8333, 0.1084], ["Ga", 0.5, 0.0, 0.1084], ["Ga", 0.6667, 0.3333, 0.1084], ["Ga", 0.8333, 0.6667, 0.1084], ["Ga", 0.8333, 0.1667, 0.1084], ["N", 0.1667, 0.6667, 0.1218], ["N", 0.3333, 1.0, 0.1218], ["N", 0.1667, 0.1667, 0.1218], ["N", 0.3333, 0.5, 0.1218], ["N", 0.5, 0.8333, 0.1218], ["N", 0.5, 0.3333, 0.1218], ["N", 0.6667, 0.6667, 0.1218], ["N", 0.8333, 1.0, 0.1218], ["N", 0.6667, 0.1667, 0.1218], ["N", 0.8333, 0.5, 0.1218], ["N", 0.0, 0.8333, 0.1218], ["N", 1.0, 0.3333, 0.1218], ["Ga", 0.1667, 0.6667, 0.1626], ["Ga", 0.3333, 1.0, 0.1626], ["Ga", 0.1667, 0.1667, 0.1626], ["Ga", 0.3333, 0.5, 0.1626], ["Ga", 0.5, 0.8333, 0.1626], ["Ga", 0.5, 0.3333, 0.1626], ["Ga", 0.6667, 0.6667, 0.1626], ["Ga", 0.8333, 1.0, 0.1626], ["Ga", 0.6667, 0.1667, 0.1626], ["Ga", 0.8333, 0.5, 0.1626], ["Ga", 0.0, 0.8333, 0.1626], ["Ga", 1.0, 0.3333, 0.1626], ["N", 0.0, 0.5, 0.176], ["N", 0.1667, 0.8333, 0.176], ["N", 0.0, 0.0, 0.176], ["N", 0.1667, 0.3333, 0.176], ["N", 0.3333, 0.6667, 0.176], ["N", 0.3333, 0.1667, 0.176], ["N", 0.5, 0.5, 0.176], ["N", 0.6667, 0.8333, 0.176], ["N", 0.5, 0.0, 0.176], ["N", 0.6667, 0.3333, 0.176], ["N", 0.8333, 0.6667, 0.176], ["N", 0.8333, 0.1667, 0.176], ["Ga", 0.0, 0.5, 0.2168], ["Ga", 0.1667, 0.8333, 0.2168], ["Ga", 0.0, 0.0, 0.2168], ["Ga", 0.1667, 0.3333, 0.2168], ["Ga", 0.3333, 0.6667, 0.2168], ["Ga", 0.3333, 0.1667, 0.2168], ["Ga", 0.5, 0.5, 0.2168], ["Ga", 0.6667, 0.8333, 0.2168], ["Ga", 0.5, 0.0, 0.2168], ["Ga", 0.6667, 0.3333, 0.2168], ["Ga", 0.8333, 0.6667, 0.2168], ["Ga", 0.8333, 0.1667, 0.2168], ["N", 0.1667, 0.6667, 0.2302], ["N", 0.3333, 1.0, 0.2302], ["N", 0.1667, 0.1667, 0.2302], ["N", 0.3333, 0.5, 0.2302], ["N", 0.5, 0.8333, 0.2302], ["N", 0.5, 0.3333, 0.2302], ["N", 0.6667, 0.6667, 0.2302], ["N", 0.8333, 1.0, 0.2302], ["N", 0.6667, 0.1667, 0.2302], ["N", 0.8333, 0.5, 0.2302], ["N", 0.0, 0.8333, 0.2302], ["N", 1.0, 0.3333, 0.2302], ["H", 0.3333, 1.0, 0.2515], ["H", 0.1667, 0.1667, 0.2515], ["H", 0.3333, 0.5, 0.2515], ["H", 0.5, 0.8333, 0.2515], ["H", 0.6667, 0.6667, 0.2515], ["H", 0.6667, 0.1667, 0.2515], ["H", 0.8333, 0.5, 0.2515], ["H", 0.0, 0.8333, 0.2515], ["H", 1.0, 0.3333, 0.2515], ["O", 0.1122, 0.308, 0.9072], ["O", 0.134, 0.8346, 0.9648], ["O", 0.566, 0.6265, 0.7794], ["Y", 0.6556, 0.9536, 0.6569], ["P", 0.1227, 0.4663, 0.7571], ["Y", 0.951, 0.3011, 0.8762], ["O", 0.2347, 0.8967, 0.8743], ["O", 0.2362, 0.1236, 0.6259], ["Y", 0.7901, 0.6646, 0.7731], ["O", 0.0368, 0.5606, 0.6216], ["O", 0.7995, 0.6265, 0.8828], ["O", 0.6332, 0.1649, 0.7953], ["P", 0.6366, 0.4202, 0.7193], ["P", 0.1219, 0.1161, 0.7598], ["O", 0.6247, 0.8225, 0.9048], ["O", 0.4967, 0.5709, 0.8324], ["O", 0.0104, 0.6618, 0.6665], ["Y", 1.0, 0.212, 0.7026], ["O", 0.07, 0.5609, 0.7469], ["O", 0.5173, 0.4992, 0.9618], ["O", 0.8809, 0.3006, 0.8348], ["O", 0.7877, 0.1845, 0.9056], ["O", 0.4924, 0.9583, 0.6255], ["O", 0.7111, 0.4539, 0.6903], ["Y", 0.7454, 0.3612, 0.8172], ["O", 0.1204, 0.1821, 0.6665], ["O", 0.2709, 0.5692, 0.7704], ["P", 0.6778, 0.4766, 0.8833], ["P", 0.8005, 0.2743, 0.6456], ["P", 0.0154, 0.8728, 0.7278], ["O", 0.5268, 0.5293, 0.6251], ["O", 0.1683, 0.3086, 0.622], ["O", 0.2834, 0.9068, 0.6854], ["Y", 0.3113, 0.9774, 0.9346], ["O", 0.1811, 0.3488, 0.9619], ["O", 0.5401, 0.4809, 0.8896], ["Y", 0.0263, 0.6934, 0.8848], ["Y", 0.3777, 0.4587, 0.7516], ["P", 0.5191, 0.5183, 0.8045], ["O", 0.5343, 0.696, 0.6648], ["O", 0.4788, 0.994, 0.9596], ["O", 0.6668, 0.3909, 0.8579], ["Y", 0.1302, 0.1745, 0.9377], ["O", 0.4962, 0.9028, 0.7877], ["P", 0.1264, 0.1657, 0.6356], ["O", 0.5149, 0.932, 0.6916], ["O", 0.7538, 0.0255, 0.8041], ["O", 0.4101, 0.1972, 0.6731], ["O", 0.3171, 0.1529, 0.9609], ["O", 0.9988, 0.9646, 0.9629], ["O", 0.9877, 0.047, 0.6228], ["O", 0.9961, 0.4922, 0.9009], ["O", 0.9316, 0.3554, 0.6621], ["Y", 0.3515, 0.0172, 0.6446], ["O", 0.1663, 0.4027, 0.7324], ["O", 0.8849, 0.3175, 0.7166], ["O", 0.7974, 0.0582, 0.6897], ["Y", 0.4982, 0.3365, 0.9357], ["O", 0.6887, 0.0533, 0.7554], ["O", 0.3927, 0.7924, 0.8643], ["O", 0.0754, 0.9794, 0.7042], ["O", 0.1018, 0.2603, 0.8508], ["Y", 0.5196, 0.6953, 0.8707], ["Y", 0.9768, 0.2002, 0.8112], ["O", 0.667, 0.1905, 0.6637], ["P", 0.0148, 0.6735, 0.6356], ["Y", 0.2794, 0.3393, 0.8782], ["Y", 0.5224, 0.6683, 0.9382], ["P", 0.3391, 0.8561, 0.8853], ["O", 0.121, 0.135, 0.7906], ["O", 0.8221, 0.1677, 0.9605], ["O", 0.3867, 0.3908, 0.7941], ["O", 0.0067, 0.6495, 0.8408], ["O", 0.1185, 0.9696, 0.7539], ["Y", 0.9499, 0.5328, 0.7072], ["Y", 0.2991, 0.7847, 0.7661], ["O", 0.6469, 0.7968, 0.6211], ["O", 0.3812, 0.6461, 0.6218], ["O", 0.6622, 0.8496, 0.9619], ["O", 0.3006, 0.2044, 0.9094], ["P", 0.0001, 0.8306, 0.9522], ["O", 0.8817, 0.6708, 0.6237], ["O", 0.5622, 0.261, 0.7243], ["O", 0.6445, 0.4936, 0.8055], ["O", 0.0328, 0.3578, 0.7784], ["O", 0.6895, 0.4012, 0.9098], ["O", 0.0049, 0.1178, 0.7441], ["O", 0.806, 0.1609, 0.626], ["O", 0.3608, 0.5555, 0.9005], ["Y", 0.5756, 0.3626, 0.6521], ["O", 0.758, 0.5004, 0.7398], ["O", 0.5272, 0.4659, 0.7203], ["O", 0.6494, 0.318, 0.962], ["O", 0.311, 0.7281, 0.7171], ["O", 0.8665, 0.8183, 0.7373], ["P", 0.3713, 0.8727, 0.7056], ["O", 0.4949, 0.2166, 0.6161], ["Y", 0.1784, 0.52, 0.9301], ["Y", 0.6822, 0.1373, 0.7165], ["P", 0.643, 0.0352, 0.7862], ["O", 0.2655, 0.221, 0.7454], ["O", 0.394, 0.9715, 0.7314], ["P", 0.5162, 0.6624, 0.6344], ["O", 0.4582, 0.981, 0.9017], ["O", 0.346, 0.6583, 0.9602], ["O", 0.0483, 0.7561, 0.7257], ["O", 0.0121, 0.4982, 0.9606], ["O", 0.0335, 0.8511, 0.9213], ["O", 0.868, 0.6994, 0.9615], ["O", 0.2481, 0.7508, 0.9097], ["P", 0.008, 0.6918, 0.8103], ["Y", 0.8295, 0.3503, 0.9363], ["O", 0.155, 0.7585, 0.7981], ["Y", 0.6561, 0.004, 0.9308], ["Y", 0.3182, 0.1102, 0.7122], ["O", 0.1462, 0.8187, 0.625], ["O", 0.7625, 0.3668, 0.6265], ["O", 0.9428, 0.7852, 0.8057], ["O", 0.9055, 0.5562, 0.7937]]}, "definitions": "The barrier for holes is the channel's valence edge less the insulator's, and that for electrons is the insulator's conduction edge less the channel's. By our own rule, the glass's valence edge passes over one filled level for every 20 anions, which in oxides usually puts it 0.2 to 0.7 eV under the highest, and with nitrogen can put it further. Its conduction edge passes over up to as many empty levels that are spread over fewer than ten atoms.", "run_times": ["r²SCAN and HSE06 on the channel's crystal (4 atoms): 11 s on 16 vCPUs (Intel Xeon).", "melt, quench and vibrations of the glass with PET-MAD, 6 runs (104 atoms): 1,890 to 2,633 s each on 4 vCPUs (AMD EPYC).", "r²SCAN relaxation of the glass in the DFT code, 6 runs (104 atoms): 141 to 347 s each on 16 vCPUs (AMD EPYC, Intel Xeon).", "levels of the glass in the DFT code, once with HSE06 and twice with dielectric-dependent PBE0, 6 runs (104 atoms): 183 to 404 s each on 16 vCPUs (AMD EPYC, Intel Xeon).", "melt and quench of the insulator on the channel with PET-MAD, 10 runs (287 atoms): 1,027 to 2,068 s each on 16 vCPUs (AMD EPYC).", "r²SCAN relaxation of the stack in the DFT code, 10 runs (377 atoms): 398 to 692 s each on 16 vCPUs (AMD EPYC, Intel Xeon)."]}